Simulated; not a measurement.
{"formula": "KGdW2O8", "space_group": "C2/c", "property": "altermagnetism and spin splitting", "method": {"name": "r²SCAN", "program": "dft", "known_error": "Its classing of a given order agreed with a second analysis for all 137 antiferromagnets in our tests, so it is as sure as the calculated order and structure."}, "notes": ["These values belong to the calculated collinear order, which may well not be the real one, and another order would have others.", "The values leave out spin–orbit coupling.", "The remaining notes are on the crystal's structure and ground state.", "In a wide-gap oxide of Ti, V, Nb, Ta, Mo or W, the gap in r²SCAN is typically 0 to 15% below the measured edge of absorption, by our tests.", "r²SCAN can choose the wrong magnetic order, or give one to a crystal that really has none."], "caution": "The crystal's structure or ground state is in some doubt; see the notes after the results.", "values": {"is_altermagnet": false, "largest_spin_moment_within_a_sphere_μB": 6.87}, "structure": {"cell": {"a": 10.718, "b": 10.46, "c": 7.593, "beta": 130.83}, "sites": [["K", "4e", 0, 0.2009, 0.25], ["Gd", "4e", 0, 0.7725, 0.25], ["W", "8f", 0.1954, 0.4993, 0.2361], ["O", "8f", 0.0241, 0.3928, 0.9729], ["O", "8f", 0.1274, 0.0796, 0.6875], ["O", "8f", 0.1904, 0.4256, 0.4428], ["O", "8f", 0.2277, 0.1568, 0.1293]], "relaxed_in": "r²SCAN", "starting_structure": "a measured one from the Crystallography Open Database"}, "ground_state": {"method": "r²SCAN", "program": "dft", "energy_above_hull_meV_per_atom": 0, "magnetic_order": "antiferromagnetic", "kind_of_order_is_decided_in_this_method": false}, "notes_on_the_results": {"notes": ["In the calculated order, spins are opposed in all of the Gd–Gd pairs at 4.09 Å. The real crystal's pattern can be another.", "It isn't an altermagnet, since an inversion takes one spin's atoms to the other's, which makes the two spins' bands the same at every k-point. None of the orders that were searched is one.", "The remaining notes are on the crystal's structure and ground state.", "The magnetic order is undecided, since the lowest states are too close to rank with confidence.", "The gap depends on the order: in r²SCAN and on the same k-points, another state, with a net moment of 7.0 μB per formula unit, has a gap that is 0.06 eV narrower."]}}